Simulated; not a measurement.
{"formula": "RbCdMnBr5", "space_group": "C2/c", "property": "relaxed structure and formation energy", "method": {"name": "r²SCAN+U+rVV10 (U = 1.7 eV on Mn)", "program": "dft", "known_error": "On oxides and halides with a U in our tests, it missed measured formation enthalpies by 0.03 eV per atom and volumes by 2% on average. Its competing phases and elements may have used any of our builds. Put on one zero, their energies agreed within 0.13 meV per atom in nine of ten, but about one magnetic run in fifty ended in another state."}, "notes": ["A learned potential took the relaxation's first steps, and DFT finished it. No distortion of lower symmetry was looked for, except any that an order of spins or orbitals brings, so the crystal may be unstable against one.", "The hull is built from a list of measured and predicted phases of these elements, in the same method. Most of those were relaxed by a learned potential and then loosely by DFT, which in a few left the potential's cell as it was.", "The energies of the metals with a U, and of O₂, F₂ and Cl₂, each have a shift that is fitted to measured formation enthalpies.", "A label such as Br1 counts that element's sites, in the structure's order.", "The formation energy is relative to bcc Rb, hcp Cd, Mn's fitted energy and solid Br₂.", "Our list of phases has no other structure of this formula, so none was compared.", "Its gap is called direct or indirect in the zone of the magnetic cell, which is twice as large as the crystal's primitive cell and folds its bands.", "In our tests on five chlorides and bromides, the gap in r²SCAN with a U was up to 1.5 eV too narrow.", "r²SCAN+U+rVV10 can choose the wrong magnetic order, or give one to a crystal that really has none."], "values": {"formation_energy_eV_per_atom": -1.327, "energy_above_hull_meV_per_atom": 60, "band_gap_eV": 3.16, "gap_is_direct": true, "least_direct_gap_eV": 3.16, "density_g_per_cm3": 4.12, "volume_Å3_per_atom": 32.89, "magnetic_order": "antiferromagnetic", "kind_of_order_is_decided_in_this_method": true, "net_moment_μB_per_formula_unit": 0.0, "dimensions_of_bonding": 3, "is_polar": false, "nearest_neighbours_Å": {"Mn–Br": 2.5, "Cd–Br": 2.65, "Rb–Br": 3.34}, "neighbours": {"Rb": "9 Br at 3.34 to 4.00 Å", "Cd": "6 Br (2 at 2.65, 2 at 2.82 and 2 at 2.90 Å) [CdBr₆ octahedron, angles 82 to 98°]", "Mn": "4 Br (2 at 2.50 and 2 at 2.53 Å) [MnBr₄ tetrahedron, angles 101 to 116°]", "Br1": "2 Cd at 2.65 Å (134° apart) and 1 Rb at 3.39 Å", "Br2": "1 Mn at 2.50 Å, 1 Cd at 2.82 Å (Mn–Br–Cd 121°) and 2 Rb at 3.34 and 3.77 Å", "Br3": "1 Mn at 2.53 Å, 1 Cd at 2.90 Å (Mn–Br–Cd 131°) and 2 Rb at 3.46 and 4.00 Å"}, "lowest_mixture_of_other_formulas": [{"formula": "RbCdBr3", "space_group": "Pnma", "share_of_atoms": 0.625, "formation_energy_eV_per_atom": -1.463, "structure_is_from": "the Materials Project"}, {"formula": "MnBr2", "space_group": "P-3m1", "share_of_atoms": 0.375, "formation_energy_eV_per_atom": -1.259, "structure_is_from": "the Materials Project"}], "energy_above_that_mixture_meV_per_atom": 60}, "structure": {"cell": {"a": 9.227, "b": 12.519, "c": 9.769, "beta": 111.11}, "sites": [["Rb", "4e", 0, 0.3525, 0.25], ["Cd", "4a", 0, 0, 0], ["Mn", "4e", 0, 0.685, 0.25], ["Br", "4e", 0, 0.0821, 0.25], ["Br", "8f", 0.1205, 0.2025, 0.6079], ["Br", "8f", 0.1871, 0.4278, 0.9516]], "relaxed_in": "r²SCAN+U+rVV10 (U = 1.7 eV on Mn)", "before_relaxation": {"source": "a calculated one from the Alexandria database", "space_group": "C2/c", "cell": {"a": 9.5, "b": 12.811, "c": 10.04, "beta": 112.24}, "sites": [["Rb", "4e", 0, 0.3477, 0.25], ["Cd", "4a", 0, 0, 0], ["Mn", "4e", 0, 0.6868, 0.25], ["Br", "4e", 0, 0.0783, 0.25], ["Br", "8f", 0.1121, 0.2035, 0.6081], ["Br", "8f", 0.1854, 0.429, 0.9369]]}}, "notes_on_the_results": {"notes": ["Through its 6 Br, Cd shares corners with 2 Cd (Cd–Br–Cd 134°) and 4 Mn. Through its 4 Br, Mn shares corners with 4 Cd. That count leaves out Rb.", "Occupations of the d shells' natural orbitals, out of 1 for each spin, with U = 1.7 eV on Mn: Mn, majority 1.00 × 3, 0.99 × 2 and minority 0.08, 0.07, 0.06, 0.04, 0.03."]}, "run_times": {"relaxation_and_ground_state": ["The learned potential PET-OMat, first guess at the structure, which DFT may not use (16 atoms): 9 s on 4 vCPUs (AMD EPYC).", "r²SCAN+U+rVV10 single point, 11 runs (spin-polarised): from 9 s to 29 s (both of those: 32 atoms, 8 k-points, light settings) on 16 vCPUs, summing to 3.5 min.", "r²SCAN+U+rVV10 single point, 5 runs (16 atoms, spin-polarised, light settings): from 20 s to 34 s (both of those: 16 k-points) on 4 vCPUs (Intel Xeon), summing to 2.0 min.", "r²SCAN+U+rVV10 relaxation (16 atoms, 3×3×3 k-mesh, spin-polarised, 6 steps): 26 s on 16 vCPUs (Intel Xeon).", "r²SCAN+U+rVV10 single point with band energies, 2 runs (32 atoms, 48 k-points, spin-polarised): 49 s (bands at 34 k-points) and 62 s (bands at 5 k-points) on 16 vCPUs.", "Together these used 1.7 vCPU-hours."]}}